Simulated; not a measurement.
{"formula": "YRh2Si2", "space_group": "P4/nmm", "property": "optical response and colour of a metal", "method": {"name": "r²SCAN", "program": "dft", "known_error": "In our tests on 21 metals, its reflectance near 633 nm missed the measured one by 4 percentage points in the median, but by 19 to 28 in copper, TiN and AuAl₂, and in an earlier test by 38 in VN."}, "notes": ["The spectrum is that of independent particles, without local fields or spin–orbit coupling. The free electrons' damping isn't calculated, but taken as 0.1 eV. The transitions between bands are smeared by 0.1 eV, and their lifetimes, which would smooth peaks and dips, are left out.", "A reflectance is a flat surface's at normal incidence, and the colour is that of its mirror reflection in daylight. They and ε are means over polarisations. The film is free-standing and has that mean ε, and the sunlight is AM1.5G. The sphere is far smaller than the wavelength, and a value for a range is a mean over photon energy.", "The lowest plasmon is taken as the first energy at which ε₁ rises through zero with an ε₂ under 2, or under 5 if that zero is sharp. The strongest peak of energy loss can lie far higher. Over 8 eV ε₁ often grazes zero, so the plasmon can be many eV wide, and another zero could have counted. Its energy hasn't been tested against measurement."], "structure": {"origin_choice": 2, "cell": {"a": 4.1, "c": 9.757}, "sites": [["Y", "2c", 0.25, 0.25, 0.2558], ["Rh", "2a", 0.75, 0.25, 0], ["Rh", "2c", 0.25, 0.25, 0.6279], ["Si", "2b", 0.75, 0.25, 0.5], ["Si", "2c", 0.25, 0.25, 0.8707]], "relaxed_in": "r²SCAN", "starting_structure": "a calculated one from the Alexandria database"}, "values": {"unscreened_plasma_energy_of_free_electrons_eV": 4.37, "least_unscreened_plasma_energy_over_polarisations_eV": 3.04, "polarisation_of_plasmon_and_onset": "across c", "lowest_plasmon_eV": 18.76, "interband_onset_eV": null, "reflectance_percent": {"450 nm": 45, "550 nm": 49, "633 nm": 49, "650 nm": 49}, "permittivity_at_633_nm": {"ε1": -0.42, "ε2": 13}, "interband_ε2": {"0.5 eV": 59, "0.75 eV": 53, "1 eV": 39, "1.25 eV": 25, "1.5 eV": 18, "2 eV": 13, "3 eV": 9.0, "5 eV": 7.4}, "plasmonic_quality_−ε1/ε2_at_633_nm": 0.03, "colour_CIELAB": {"L*": 75, "a*": 0, "b*": 4, "C*": 4}, "sunlight_absorbed_by_an_opaque_piece_percent": 41, "daylight_through_a_10_nm_film_percent": 33, "width_of_hyperbolic_range_eV": 0.0, "absorption_of_a_small_sphere_in_water_um2_per_um3": {"400 to 700 nm": 21, "700 to 1350 nm": 6.5}, "mean_interband_ε2_from_800_to_2500_nm": 38}, "ground_state": {"method": "r²SCAN", "program": "dft", "energy_above_hull_meV_per_atom": 67, "magnetic_order": "none"}, "notes_on_the_results": {"notes": ["The free electrons' plasma energy is 4.37 eV (4.9 across c and 3.0 along c). The plasmon is given for light polarised across c, where the crystal conducts best. That polarisation's ε₁ first rises through zero at 1.83 eV, but with an ε₂ of 12 that is too damped to count as a plasmon. The lowest zero that is sharp, or has little loss, is the plasmon at 18.76 eV.", "For light polarised across c, the ε₂ of the transitions between bands is already over 1 at 0.3 eV, the lowest energy that is looked at, so no onset is given. A clear window, in which it stays under 1 just above the plasmon, is looked for only where the plasmon lies under 5 eV.", "At 633 nm, by axis, ε is 2.1 + 14i across c and −5.5 + 11i along c. Depending on the polarisation, it reflects 45% across c and 57% along c, a contrast of 12 points.", "The absorption of a small sphere of it in water has no strong, clear peak between 0.5 and 5 eV, but rises to 48 μm² per μm³ by 5 eV. The sphere's plasmon needs ε₁ near −3.5 and a small ε₂.", "From 5.27 eV to 6.43 eV, ε₁ is negative for one polarisation and positive for another, and that is the widest of several such stretches. But to count as hyperbolic it has to be larger in size than ε₂ in both, and no such range is 0.05 eV wide. Within that stretch it comes nearest at 5.88 eV, where ε is 2.2 + 6.9i across c and −0.66 + 6.9i along c.", "The remaining notes are on the crystal's structure and ground state.", "The crystal lies 67 meV per atom above another structure of this formula, a measured one (COD 1539353) in space group I4/mmm."]}, "run_times": {"this_property": ["r²SCAN single point with independent-particle optics (10 atoms, 384 k-points, 192-point k-mesh for the optics, 136 bands, k·p interpolation between the k-points): 95 s on 4 vCPUs (Intel Xeon)."]}}